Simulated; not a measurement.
{"formula": "Sr2Zn2Bi3", "space_group": "C2/m", "property": "relaxed structure and formation energy", "method": {"name": "r²SCAN+rVV10", "program": "our DFT code"}, "notes": ["A learned potential took the relaxation's first steps, and DFT finished it. No distortion of lower symmetry was looked for, except any that an order of spins or orbitals brings, so the crystal may be unstable against one.", "The values with spin–orbit coupling rest on a further run, with no atom moved. All the others leave it out. In our tests on six compounds, our DFT code and VASP differed by 0.01 eV per atom on average in the coupling's effect on the formation energy.", "The hull is built from a list of measured and predicted phases of these elements, in the same method. Most of those were relaxed by a learned potential and then loosely by DFT, which in a few left the potential's cell as it was.", "Without spin–orbit coupling, which lowers free atoms of Tl, Pb, Bi and Po, the cohesive energy is too high.", "A label such as Sr1 counts that element's sites, in the structure's order.", "The formation energy is relative to fcc Sr (ferromagnetic in r²SCAN+rVV10, unlike the real metal; the moments lower that metal by about 8 meV per Sr atom), hcp Zn and rhombohedral Bi.", "Our list of phases has no other structure of this formula, so none was compared."], "caution": "Some of these results are doubtful; see the notes after them.", "values": {"formation_energy_eV_per_atom": -0.603, "energy_above_hull_meV_per_atom": 32, "cohesive_energy_eV_per_atom": 2.73, "band_gap_eV": 0.0, "states_at_fermi_level_per_eV_per_atom": 0.03, "unenhanced_sommerfeld_coefficient_mJ_per_K2_per_mol_of_atoms": 0.08, "density_g_per_cm3": 7.31, "volume_Å3_per_atom": 30.28, "magnetic_order": "none", "formation_energy_with_spin_orbit_eV_per_atom": -0.587, "band_gap_with_spin_orbit_eV": 0.0, "states_at_fermi_level_with_spin_orbit_per_eV_per_atom": 0.05, "dimensions_of_bonding": 3, "is_polar": false, "nearest_neighbours_Å": {"Zn–Bi": 2.78, "Sr–Bi": 3.32}, "neighbours": {"Sr1": "7 Bi at 3.43 to 3.61 Å and 3 Zn (2 at 3.46 and 1 at 3.59 Å) [1 more Bi at 4.06 Å]", "Sr2": "6 Bi at 3.32 to 3.37 Å and 3 Zn (2 at 3.73 and 1 at 3.79 Å)", "Zn1": "4 Bi (1 at 2.78, 2 at 2.82 and 1 at 2.90 Å), 3 Zn (1 at 3.39 and 2 at 3.52 Å) and 3 Sr (1 at 3.59 and 2 at 3.73 Å)", "Zn2": "4 Bi (2 at 2.80 and 2 at 2.83 Å), 3 Sr (2 at 3.46 and 1 at 3.79 Å) and 2 Zn at 3.52 Å", "Bi1": "4 Zn (1 at 2.78, 2 at 2.80 and 1 at 2.90 Å) and 3 Sr (2 at 3.32 and 1 at 3.37 Å)", "Bi2": "3 Zn (2 at 2.82 and 1 at 2.83 Å) and 4 Sr (1 at 3.33, 2 at 3.43 and 1 at 3.54 Å)", "Bi3": "1 Zn at 2.83 Å, 1 Bi at 3.01 Å and 6 Sr (2 at 3.35, 2 at 3.52 and 2 at 3.61 Å)"}, "lowest_mixture_of_other_formulas": [{"formula": "SrBi2", "space_group": "P2_1/m", "share_of_atoms": 0.483, "formation_energy_eV_per_atom": -0.726, "structure_is_by_analogy": true}, {"formula": "Sr2ZnBi2", "space_group": "Ibam", "share_of_atoms": 0.266, "formation_energy_eV_per_atom": -0.861, "structure_is_by_analogy": true}, {"formula": "Sr4Zn51", "space_group": "R-3", "share_of_atoms": 0.251, "formation_energy_eV_per_atom": -0.218, "structure_is_from": "the Materials Project"}], "energy_above_that_mixture_meV_per_atom": 32}, "structure": {"cell": {"a": 17.456, "b": 4.694, "c": 12.898, "beta": 126.65}, "sites": [["Sr", "4i", 0.0929, 0, 0.4351], ["Sr", "4i", 0.2414, 0, 0.8454], ["Zn", "4i", 0.0946, 0, 0.1585], ["Zn", "4i", 0.4614, 0, 0.1937], ["Bi", "4i", 0.1074, 0, 0.9538], ["Bi", "4i", 0.3406, 0, 0.6911], ["Bi", "4i", 0.4098, 0, 0.3639]], "relaxed_in": "r²SCAN+rVV10", "before_relaxation": {"source": "a guess, made by putting other elements into another crystal's structure, and relaxing or resizing it with learned potentials", "space_group": "C2/m", "cell": {"a": 17.584, "b": 4.724, "c": 12.998, "beta": 126.8}, "sites": [["Sr", "4i", 0.0933, 0, 0.436], ["Sr", "4i", 0.2414, 0, 0.844], ["Zn", "4i", 0.0964, 0, 0.1602], ["Zn", "4i", 0.4647, 0, 0.1935], ["Bi", "4i", 0.1066, 0, 0.9531], ["Bi", "4i", 0.3399, 0, 0.6905], ["Bi", "4i", 0.4126, 0, 0.3628]]}}, "notes_on_the_results": {"notes": ["The states at the Fermi level are averaged over about 0.1 eV. Its bands overlap so little that this average may be what gives it most of them, so they and the Sommerfeld coefficient are only rough.", "The relaxed crystal is itself among the listed phases, one built by analogy with a form of Sr₂Zn₂As₃.", "No moments survive from a start with parallel spins.", "It has no gap, as the valence and conduction bands overlap, by at least 0.13 eV.", "With spin–orbit coupling it has no gap, as the valence and conduction bands overlap by at least 0.29 eV. Without it there is none, as they overlap by at least 0.13 eV. The two overlaps come from different k-points, so a change in them needn't all be the coupling's.", "Its bands, in r²SCAN+rVV10, touch or overlap only slightly, and that functional can close a real gap."], "on_the_method": {"known_error": "On compounds with a large volume per atom in our tests, it missed measured formation enthalpies by 0.06 eV per atom and volumes by 1.7% on average. Its competing phases and elements may have used any of our builds. Put on one zero, their energies agreed within 0.13 meV per atom in nine of ten, but about one magnetic run in fifty ended in another state."}}, "run_times": {"relaxation_and_ground_state": ["The learned potential PET-MAD, first guess at the structure, which DFT may not use (14 atoms): 12 s on 4 vCPUs (AMD EPYC).", "Our DFT code, r²SCAN+rVV10 single point (14 atoms, 24 k-points, spin-polarised): 25 s on 4 vCPUs (AMD EPYC).", "Our DFT code, r²SCAN+rVV10 single point, 3 runs (14 atoms): from 9 s (80 k-points, light settings) to 22 s (240 k-points) on 16 vCPUs (AMD EPYC), summing to 41 s.", "Our DFT code, r²SCAN+rVV10 relaxation (14 atoms, 108 k-points, 6 steps): 18 s on 16 vCPUs (AMD EPYC).", "Our DFT code, r²SCAN+rVV10 single point with band energies, 3 runs (14 atoms, 120 k-points): from 11 s (bands at 20 k-points) to 24 s (bands at 168 k-points) on 16 vCPUs (AMD EPYC), summing to 50 s.", "Our DFT code, r²SCAN+rVV10 single point with density of states (14 atoms, 54 k-points, 432-point k-mesh for the density of states): 36 s on 16 vCPUs (AMD EPYC).", "Our DFT code, r²SCAN+rVV10+SOC single point with density of states (14 atoms, 54 k-points, 432-point k-mesh for the density of states): 63 s on 16 vCPUs (AMD EPYC).", "Our DFT code, r²SCAN+rVV10+SOC single point with band energies (14 atoms, 54 k-points, bands at 10 k-points): 25 s on 16 vCPUs (AMD EPYC).", "Together these used 65 vCPU-minutes."]}}